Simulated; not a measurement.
{"formula": "Nb2MnRu3", "space_group": "P6_3/mmc", "property": "Mössbauer parameters", "of": {"nucleus": "99Ru"}, "method": {"name": "r²SCAN", "program": "dft", "known_error": "In our tests its isomer shifts missed 11 measured ones by 0.06 mm/s on average, of a range of 1.9."}, "notes": ["The parameters are for atoms at rest. Velocities are for the γ ray of 89.4 keV. The coupling is eQVzz, for the excited level's tabulated quadrupole moment Q of +231 mb (Stone, IAEA, INDC(NDS)-0833, 2021).", "The hyperfine field rests on the calculated magnetic order, leaves out its orbital and dipolar parts, which can be as large, and isn't given as a value. In our tests on two oxides, with parallel spins, it was 0.9 and 2.9 times the measured one.", "The isomer shift is against Ru metal, from the density at the nucleus by a straight line that is fitted to the measured shifts of 11 sites. Four of those are complex ions, which we calculated in salts of our own choice. We haven't compared this nucleus's calculated couplings with measured ones.", "The gradients are those of the magnetic state, whose order, uneven filling of the orbitals or slight distortion can give a site a gradient or an asymmetry that the structure's symmetry forbids.", "A range runs over a site's atoms, which the magnetic state makes differ.", "The remaining notes are on the crystal's structure and ground state.", "r²SCAN can give a metal moments that are too large, or that the real one lacks, and can choose the wrong order."], "caution": "The crystal's structure or ground state is in some doubt; see the notes after the results.", "values": {"sites": {"Ru": {"isomer_shift_mm_per_s": 0.19, "quadrupole_coupling_mm_per_s": -0.29, "Vzz_1e21_V_per_m2": -3.81, "asymmetry": {"from": 0.0, "to": 0.1}, "Vzz_axis": "at right angles to c", "contact_hyperfine_field_T": null}}}, "structure": {"cell": {"a": 5.152, "c": 7.885}, "sites": [["Nb", "4f", "1/3", "2/3", 0.0638], ["Mn", "2a", 0, 0, 0], ["Ru", "6h", 0.8287, 0.6574, 0.25]], "relaxed_in": "r²SCAN", "starting_structure": "a calculated one from the Open Quantum Materials Database"}, "ground_state": {"method": "r²SCAN", "program": "dft", "energy_above_hull_meV_per_atom": 181, "magnetic_order": "antiferromagnetic"}, "notes_on_the_results": {"notes": ["At Ru the calculation gives a contact hyperfine field of size 6.4 to 7.9 T.", "By Löwdin's projections, Ru's d orbitals hold 7.29 electrons, and dxy + dx²−y² − (dxz + dyz)/2 − dz² is +0.06, with z along the axis of Vzz. These counts move charge from anions to cations, so they compare only between sites with like neighbours, and to about 0.03 electron. A positive imbalance makes Vzz more positive, but uneven p orbitals, which aren't counted, often outweigh it.", "The remaining notes are on the crystal's structure and ground state.", "A non-collinear magnetic order, of which none was calculated, is likely to be lower."]}, "run_times": {"this_property": ["r²SCAN single point with electric field gradients, 2 runs (24 atoms, spin-polarised): 74 s (240 k-points) and 2.3 min (540 k-points) on 16 vCPUs (Intel Xeon).", "r²SCAN single point (24 atoms, 400 k-points, spin-polarised): 89 s on 16 vCPUs (AMD EPYC).", "Together these used 80 vCPU-minutes."]}}